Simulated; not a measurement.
{"fragment": "SiHCl3", "formula": "SiHCl3", "covered_by": "CO*, 4 in the cell, or 3.0 a nm²", "face": "Mo₃Si(110)", "about": "Part of a network of reactions for the thermal atomic layer deposition of Mo3Si on itself. The slab was cut from the crystal at rev-vdW-DF2's lattice (a = 4.891 Å), and is 6.7 Å thick, with its lowest 44% of atoms held and Si outermost. In rev-vdW-DF2 it had the lowest surface energy of 15 endings of 5 low-index faces that aren't polar, each in its smallest cell, at chemical potentials midway between those of the film's equilibria with its two neighbouring solids. In rev-vdW-DF2's tests of this slab with Cl, CO and an adatom, a finer k-mesh than the energies' moved an energy of adsorption by up to 0.008 eV (0.5%), a wider cell (where the site was the same) by 0.005 eV (0.3%), and more held layers by 0.05 eV (3.1%), where the percentages are of those energies' mean size.", "method": "Plane-wave PAW DFT in our DFT code. rev-vdW-DF2 made the structures and vibrations, from starts that learned potentials proposed, and r²SCAN+rVV10, optB88-vdW and RPBE are single points on those structures. optB88-vdW is close kin to rev-vdW-DF2, so their agreement shows little. RPBE has no dispersion, so it binds large fragments too weakly, to the slab and to each other. A star marks what is adsorbed. Energies are electronic, with no zero-point energy unless they say so. PET-MAD ran with D3 dispersion. The slab is Mo48Si24, with its lowest 32 atoms held, in a cell of 1.35 nm² by 25 Å, with a dipole correction. Its k-mesh is 2×2 shifted for structures and 3×3 shifted for energies, which are extrapolated from a Gaussian smearing of 0.2 eV. Each energy had a search for lower electronic states. rev-vdW-DF2's also tested for a magnet, and the other methods have spin only where it found one. In a bond or a structure the slab's atoms are marked (s) and the layer's (l), and z is from the slab's highest atom under the layer alone. Atoms count as bonded within 1.22 times the sum of their covalent radii plus 0.1 Å, and hollows of different stacking aren't told apart. Wavenumbers are with the slab held still, so by the reduced mass the stretch of a bond to one of its atoms is too low, by up to about half where that atom is much the lighter. The layer is held still too, so the stretch of a heavy atom's bond to one of its light atoms can be several times too low. The layer's copies are spectators, and whatever the equation names is added to them. Every structure has that same count, which stay whole on the slab but are arranged anew, and its energy is taken against the layer alone, as its own search arranged it, which needn't be the lowest way. What is added can squeeze the spectators into the rest of a small cell, which can cost more than on a wide face at this coverage. Only a metal atom that is added, bare or in a complex, may bond to spectators, and not if one of its ligands is their like. Any other bond to one counts as another species, and so as another step. Whether such a layer would form, or last at a process's temperature, isn't tested here.", "the_layer_alone_in_rev-vdW-DF2": {"copies_by_their_bonds": {"C to 1 Mo": 4}}, "known_errors": ["Against 9 binding energies of H, O and small molecules on Ru, Rh and Ir, derived from measurements, the mean absolute error was 0.33 eV (29% of the mean size) in rev-vdW-DF2, 0.49 (43%) in r²SCAN+rVV10, 0.33 (29%) in optB88-vdW and 0.29 (25%) in RPBE. In rev-vdW-DF2, all of them were too strong. RPBE's error is mostly that of NH₃ and two alkanes, which it binds too weakly or not at all. In rev-vdW-DF2, 7 differences between them of over 0.2 eV (0.61 on average) were 25% off, and 100% had the right sign. So rev-vdW-DF2 missed our pass mark (0.2 eV and 25%, with differences under 50% off and 85% right in sign). Trends between faces are barely tested. No measured case had a halogen, a precursor or a large ligand, or was on Mo or a compound.", "That check is of clean faces. Among spectators only two values were checked, water's binding among O on Ru and CO's barrier to burning among O on Rh (with 0.44 of a layer, against the measured 0.5), and the mean absolute error was 0.18 eV (20% of the mean size) in rev-vdW-DF2, 0.33 (37%) in r²SCAN+rVV10, 0.18 (21%) in optB88-vdW and 0.27 (30%) in RPBE. These are too few for a pass.", "A lower arrangement may exist. A fragment that is no step's reactant has seldom had such a start.", "Of 161 random states and tops on covered faces, a search twice as long from another seed found one lower by over 0.1 eV for 29 (18%), by 1.12 eV at most, and only a higher one for 25. It found one for 1 of the 2 that had none.", "In 14 random cases with no spin in the narrower cells, VASP's r²SCAN+rVV10 gave the saddles' heights over their two ends within 0.008 eV of this program's on average (1.0% of their mean size), and 0.04 eV at worst."], "search": "The learned potential PET-MAD relaxed 56 starts, and then 32 changes to the lowest. The starts brought the free molecule down onto the layer or into a hole in it, or took its poses from the clean face, so a lower form may lie behind a barrier. Some were set aside, as it broke up (5 starts). Another learned potential relaxed the lowest again. DFT relaxed 6 of the proposed structures.", "reaction": "SiHCl3(g) → SiHCl3*", "its_energy_eV": {"covered": {"rev-vdW-DF2": -0.56, "r²SCAN+rVV10": -0.59, "optB88-vdW": -0.66, "RPBE": 0.24, "range": "0.90 eV, 176% of their mean size (0.10 eV without RPBE)", "signs": "differ, but only by RPBE's"}, "clean": {"rev-vdW-DF2": -0.49, "r²SCAN+rVV10": -0.52, "optB88-vdW": -0.56, "RPBE": 0.21}}, "rise_from_the_clean_face_eV": {"rev-vdW-DF2": -0.07, "r²SCAN+rVV10": -0.07, "optB88-vdW": -0.1, "RPBE": 0.04, "range": "0.14 eV, of values near zero (0.03 eV without RPBE)", "signs": "differ, but only by RPBE's"}, "in_rev-vdW-DF2": {"bonded": "H to 1 Mo", "bonded_on_the_clean_face": "H to 1 Mo", "bonds_to_the_slab_Å": {"H3–Mo(s)": [2.04]}, "own_bonds_Å": {"Cl1–Si2": 2.04, "Si2–H3": 1.5, "Si2–Cl4": 2.03, "Si2–Cl5": 2.04}, "bader_charge_e": -0.0, "bader_charges_e": {"Cl1": -0.72, "Si2": 2.79, "H3": -0.64, "Cl4": -0.72, "Cl5": -0.71}, "work_function_eV": {"the_layer_alone": 5.27, "with_it": 5.05}, "wavenumbers_cm-1": "11 19 25 51 62 73 165 169 252 458 575 577 598 613 2083", "to_the_nearest_spectators_Å": ["Cl5–O(l) 3.40", "Cl1–O(l) 3.62", "Cl5–O(l) 3.69"], "structure_Å": "Cl1 0.00 0.00 3.53; Si2 0.95 -1.71 2.97; H3 0.67 -1.92 1.51; Cl4 0.20 -3.33 3.94; Cl5 2.95 -1.55 3.26; Mo(s) 0.58 -2.16 -0.52; O(l) 5.64 0.48 2.75; O(l) 1.38 3.25 2.73; O(l) 4.43 -4.89 2.76"}, "run_times": ["a search for a fragment's layers with the learned potential PET-MAD (112 atoms): 2,717 s on 16 vCPUs (AMD EPYC).", "anneals by molecular dynamics, and relaxations with a learned potential, and not DFT (80 atoms): 145 s on one shared H100.", "relaxations with a learned potential, and not DFT, 2 runs (80 to 85 atoms): 1 to 2 s each on one shared H100.", "rev-vdW-DF2 relaxation of a slab in our DFT code, 10 runs (80 to 85 atoms): 59 to 376 s each on 16 vCPUs (AMD EPYC, Intel Xeon).", "rev-vdW-DF2 single point on a slab in our DFT code, with a search for lower electronic states, 4 runs (80 to 85 atoms): 67 to 487 s each on 16 vCPUs (AMD EPYC, Intel Xeon).", "a search for a fragment's poses with the learned potential PET-MAD (77 atoms): 608 s on 16 vCPUs (AMD EPYC).", "a search for a fragment's poses among spectators with the learned potential PET-MAD (85 atoms): 254 s on 16 vCPUs (AMD EPYC).", "r²SCAN+rVV10 single point on a slab in our DFT code, with a search for lower electronic states, 2 runs (80 to 85 atoms): 138 to 315 s each on 16 vCPUs (AMD EPYC, Intel Xeon).", "optB88-vdW single point on a slab in our DFT code, with a search for lower electronic states, 2 runs (80 to 85 atoms): 55 to 58 s each on 16 vCPUs (AMD EPYC).", "RPBE single point on a slab in our DFT code, with a search for lower electronic states, 2 runs (80 to 85 atoms): 67 to 129 s each on 16 vCPUs (Intel Xeon).", "rev-vdW-DF2 force constants of an adsorbate by finite differences in our DFT code (85 atoms): 797 s on 16 vCPUs (Intel Xeon)."]}